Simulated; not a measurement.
{"property": "capture of carriers at a defect's level", "host": "bulk hexagonal BN", "formula": "BN", "space_group": "P6_3/mmc", "defect": "a vacancy of B", "symbol": "v_B", "level": "(-2/-3)", "method": "Every value is calculated by DFT, and not measured, in our plane-wave PAW DFT code. Each is under its method's name: the screened hybrid HSE06; DD-r²SCAN, which is r²SCAN with a share of 1/ε∞ = 0.262 of unscreened exact exchange; the middle-range hybrid HISS; or plain r²SCAN, whose gap is too narrow. The cell has 168 sites, on the measured lattice (Wyckoff, Crystal Structures, volume 1, 1963), with one mean-value k-point and smooth cutoffs centred on 480 eV (HSE06 and HISS) and 510 eV (DD-r²SCAN and r²SCAN). Each charge's start came from a search of many sites, shapes and spins in r²SCAN and HSE06, on an earlier build. HSE06 relaxed those starts. To find two states that a downhill path joins, one charge's structure is then given the other charge and relaxed. Each method relaxed both states at those spins, and followed each along the line through the minima, with closed shells kept unpolarised. Lower electronic states were searched for at both minima's structures, and not at the other points. The points take a looser SCF tolerance than the default, which moved a test's energy by under 0.2 meV. Where the carrier leaves its orbital on the defect, the difference of the two curves is extended as a straight line. Levels have Kumagai and Oba's correction (Phys. Rev. B 89, 195205), and count from that method's own band edges. The ions beyond the cell are added, as a second vibration that a point charge displaces, to the relaxation energies, Huang–Rhys factors, light, barriers and cross-sections. Cross-sections follow Alkauskas, Yan and Van de Walle (Phys. Rev. B 90, 075202), on each method's anharmonic curves. All take HSE06's electron–phonon coupling with the bands within 26 meV of the edge, uncorrected for the cell's charge, and a point charge's Sommerfeld factor at HSE06's harmonic mean mass. That analysis is by our own code. There is no spin–orbit coupling, dispersion term, vibrational entropy or narrowing of the gap by vibrations.", "lab_check": {"result": "This kind missed most of the marks that were set before it was compared with measurements. Only its levels passed. The figures are HSE06's, mostly for Si, Ge and GaN, and no gate oxide or silicon nitride was checked.", "levels": "Passed in HSE06 and DD-r²SCAN, and missed in the other two. 55 of 57 were found, and missed by 0.13 eV on average (10% of the gap), and by up to 0.67. DD-r²SCAN's missed by 0.13, HISS's by 0.18 and r²SCAN's by 0.28. Differences within a host missed by 0.14 eV, which is 90% of their mean size, though those over 0.2 eV had the right sign in 93% of pairs. The only three in oxides (Ga₂O₃ and ZnO) were all about 0.4 eV too shallow (34 to 71% of their depth). HSE06's gaps of GaN and AlN are 8% too narrow, and the other hybrids' 5 to 16% too wide. Oxides' gaps may be further off.", "relaxation_energies": "Missed. 20 were too large by 0.17 eV on average (53% of the measured mean), as an offset and not a factor, and the other hybrids' were larger still. In GaN about 0.07 eV of that comes from how the measured ones are defined. Changes within a host were good to 28%, and those over 0.1 eV had the right sign in 96% of pairs. Ten phonon energies were 37% too low, largely as they leave out the ions beyond the cell.", "light": "Missed. All 16 energies were too low, by 0.45 eV on average (17%; DD-r²SCAN's missed by 12% and HISS's by 11%) and by up to 1.3 in ZnO, though changes over 0.2 eV within a host all had the right sign. Ten widths in GaN were within 11% on average, but their order was unreliable.", "cross_sections": "Missed badly. 30 of 44 got a value. The 16 that release under three times their relaxation energy were off by a median factor of 10, and by up to 10⁵. The other 14 were off by a median factor of about 6,000, and by up to 10¹⁰ or more, nearly all too low, as were all 7 at attractive centres.", "barriers": "Missed. The cross-sections' own had a value for only 11, which missed by 0.02 eV on average, or as much as their size. Of the 16 classical barriers on the curves, 8 were under 0.1 eV, and the rest were 0.12 to 2.3 eV. So a high barrier or a small cross-section here doesn't show that the real capture is slow."}, "known_error": "A random sample, of 69 levels of 25 defects, was repeated in HSE06 in a cell about twice as large, at one k-point. In gaps over 2 eV the levels moved by 0.3% of the gap on average, the relaxation energies by 1.5% of their mean and the barriers by 5% of theirs. In narrower gaps those were 1.3%, 7% and 27%, the last mostly in a few cases. Cross-sections typically moved under twofold, but at worst by over 10⁵ (in Ge). By the later, fuller set of those repeats, about one in nine distances between the minima, and one in seven Huang–Rhys factors, moved by 10% or more. Searching 26 crossings in all coordinates changed their barriers by about 20% of their mean, and lowered 5 by over 0.1 eV. In a small cell, VASP's HSE06 repeated 172 sums of the two relaxation energies to 0.3% of their mean in the wider gaps, and to 0.5% in the narrower. In one more it ended in another electronic state, and was 55% higher. A barrier that rests on an extended curve is rough. Searching 61 defects again, with three times the random moves, found a lower state at 7 of their 183 stable charges (4%).", "definitions": "Q is the mass-weighted distance along the straight line from the higher charge's minimum (x = 0) to the lower's (x = 1). A charge's relaxation energy is its energy at the other's structure above its own minimum. Its phonon energy is from the cell's curvature along Q about that minimum, and its Huang–Rhys factor counts the phonons in its relaxation. A barrier on the curves is the least classical energy at which the two states meet, with the carrier at its band's edge. Tunnelling or a crossing off the line can make a real activation energy far lower, and a repulsive centre's field adds to it. Marcus's is (released − λ)²/4λ, for the mean relaxation energy λ, where the two are within twofold. A capture is inverted if it releases more than the final charge's relaxation energy. Light's energies are vertical ones, between the level and that band's edge. They're given where they lie in the gap and both charges keep the carrier on the defect, and don't show that it glows. A width is at half height, for a Gaussian. It takes one vibration along the line for all those in the cell, and so is narrower than they would give wherever soft and stiff ones both take part. A cross-section is for direct capture by many phonons alone, into one final structure, and is the coefficient over √(3kT/m), with the density-of-states mass. It leaves out capture through excited or hydrogen-like states, other vibrations, Auger capture and light, so a real one can be far larger. The carrier is taken to be in its band, though many oxides trap holes by themselves. A host's atom between the sites, with an empty site beside it, has sometimes just swung aside by about 1 Å, with its bonds whole. A small v is a vacancy.", "notes_with_values_in_HSE06_unless_they_name_another_method": ["Some of these results are doubtful; see the notes after them."], "band_gap_eV": {"HSE06": 5.54, "DD-r²SCAN": 6.74, "HISS": 6.26, "r²SCAN": 4.79}, "level_above_valence_band_eV": {"HSE06": 4.24, "DD-r²SCAN": 5.04, "HISS": 4.82, "r²SCAN": 3.84}, "distance_between_the_minima_u½Å": {"HSE06": 4.76, "DD-r²SCAN": 4.73, "HISS": 4.72, "r²SCAN": 4.79}, "longest_move_of_an_atom_Å": {"HSE06": 0.84, "DD-r²SCAN": 0.84, "HISS": 0.84, "r²SCAN": 0.85}, "part_of_each_relaxation_energy_from_ions_beyond_the_cell_eV": 0.12, "states": [{"charge": -2, "net_spin_μB": 1, "structure_in_HSE06": "A 3-fold site of B is empty. Of the host's other atoms, these have drawn together: B–N from 3.33 to 1.66 Å and B–N from 3.33 to 1.66 Å.", "relaxation_energy_eV": {"HSE06": 1.33, "DD-r²SCAN": 1.59, "HISS": 1.63, "r²SCAN": 1.2}, "phonon_energy_meV": {"HSE06": 31, "DD-r²SCAN": 32, "HISS": 32, "r²SCAN": 30}, "Huang_Rhys_factor": {"HSE06": 40.0, "DD-r²SCAN": 47.0, "HISS": 48.0, "r²SCAN": 36.0}}, {"charge": -3, "net_spin_μB": 0, "structure_in_HSE06": "A 3-fold site of B is empty. Of the host's other atoms, these have drawn together: N–B from 3.33 to 1.64 Å, B–N from 3.33 to 1.64 Å and B–N from 3.33 to 1.64 Å.", "relaxation_energy_eV": {"HSE06": 0.64, "DD-r²SCAN": 0.65, "HISS": 0.7, "r²SCAN": 0.52}, "phonon_energy_meV": {"HSE06": 72, "DD-r²SCAN": 72, "HISS": 75, "r²SCAN": 67}, "Huang_Rhys_factor": {"HSE06": 7.9, "DD-r²SCAN": 8.0, "HISS": 8.4, "r²SCAN": 6.6}}], "electron_capture": {"reaction": "v_B(-2) + e⁻ → v_B(-3)", "centre": "repulsive", "energy_released_eV": {"HSE06": 1.3, "DD-r²SCAN": 1.7, "HISS": 1.44, "r²SCAN": 0.94}, "barrier_on_the_curves_eV": {"HSE06": "not found, as the level stops moving", "DD-r²SCAN": "not found, as the level stops moving", "HISS": "not found, as the level stops moving", "r²SCAN": "not found, as the level stops moving"}, "emitted_light_eV": {"HSE06": 0.66, "DD-r²SCAN": 1.05, "HISS": 0.75, "r²SCAN": 0.42}, "its_width_at_0_K_eV": {"HSE06": 0.36, "DD-r²SCAN": 0.37, "HISS": 0.37}, "absorbed_light_that_frees_the_carrier_eV": {"HSE06": 2.63, "DD-r²SCAN": 3.29, "HISS": 3.07, "r²SCAN": 2.14}, "no_cross_section": "The curves give none."}, "hole_capture": {"reaction": "v_B(-3) + h⁺ → v_B(-2)", "centre": "attractive", "energy_released_eV": {"HSE06": 4.24, "DD-r²SCAN": 5.04, "HISS": 4.82, "r²SCAN": 3.84}, "barrier_rests_on_an_extended_curve_in": "HSE06, DD-r²SCAN and HISS", "barrier_on_the_curves_eV": {"HSE06": "over 2.5", "DD-r²SCAN": "over 2.5", "HISS": "over 2.5", "r²SCAN": "not found, as the level stops moving"}, "emitted_light_eV": {"HSE06": 2.92, "DD-r²SCAN": 3.45, "HISS": 3.19, "r²SCAN": 2.64}, "its_width_at_0_K_eV": {"r²SCAN": 0.36}, "absorbed_light_that_frees_the_carrier_eV": {"HSE06": 4.89, "DD-r²SCAN": 5.69, "HISS": 5.51, "r²SCAN": 4.36}, "doubts_on_the_cross_section": "In HSE06 the capture releases over three times its relaxation energy, where one vibration gives far too little, and other routes usually take over. An attractive centre often captures much faster through its hydrogen-like states.", "direct_multiphonon_cross_section_at_300_K_cm²": {"HSE06": "under 1e-24", "DD-r²SCAN": "under 1e-24", "HISS": "under 1e-24"}, "in_HSE06": {"coupling_eV_per_u½Å": 0.045, "coupling_taken_at": "v_B(-2)", "Sommerfeld_factor_at_300_K": 110.0}}, "agreement_between_methods": {"the_level_lies": {"in the gap's upper half": "HSE06, DD-r²SCAN, HISS and r²SCAN"}, "the_electron's_capture_is": {"inverted": "HSE06, DD-r²SCAN, HISS and r²SCAN"}, "the_hole's_capture_is": {"inverted": "HSE06, DD-r²SCAN, HISS and r²SCAN"}, "range_of_λ_among_the_hybrids_as_percent_of_its_mean": 17}, "atoms_in_HSE06": {"orbital_that_takes_the_carrier": "By Löwdin's projections at x = 0.5 and one k-point, which can make like atoms differ, it has 68% on N1 (mostly p) and 6% on N3 (mostly p), and 1% on the half of the atoms that is furthest from the defect.", "bonds_and_near_distances_that_change_most_Å_from_-2_to_-3": ["N1–B3 3.101 → 1.643", "N1–N2 2.894 → 3.279", "B3–N7 1.459 → 1.570", "N8–B3 1.462 → 1.553", "B3–N6 1.426 → 1.505", "B2–N5 1.443 → 1.482", "N4–B1 1.444 → 1.481", "N1–N3 2.883 → 2.919"], "shortest_distances_between_a_vacancy's_neighbours_Å": ["N–N 2.88 → 2.92 (2.50 in the perfect crystal)", "N–N 2.89 → 3.28 (2.50 in the perfect crystal)", "N–N 3.27 → 3.28 (2.50 in the perfect crystal)"], "columns": "atom | place at x = 0, in Å from the defect's middle | move to x = 1, in Å | moments at x = 0 and 1, in μB | Bader charges likewise", "nearest_atoms": ["N1 | 1.37 -0.78 0.00 | 0.08 -0.06 -0.84 | 0.69 0.00 | -1.65 -2.25", "N2 | -1.40 -0.81 0.84 | 0.01 0.02 -0.04 | 0.05 0.00 | -2.22 -2.25", "N3 | 0.01 1.62 -0.84 | -0.01 0.07 0.00 | 0.05 0.00 | -2.21 -2.25", "B1 | 1.22 -2.17 0.09 | 0.09 0.04 -0.34 | 0.04 0.00 | 2.28 2.29", "B2 | 2.50 0.04 -0.09 | 0.03 -0.07 -0.30 | 0.04 0.00 | 2.28 2.28", "N4 | -0.03 -2.88 0.18 | 0.06 0.06 -0.17 | 0.01 0.00 | -2.29 -2.28", "N5 | 2.49 1.48 -0.18 | 0.01 -0.03 -0.11 | 0.01 0.00 | -2.29 -2.28", "N6 | 0.00 -0.02 -2.93 | -0.05 -0.01 0.13 | 0.00 0.00 | -2.26 -2.26", "B3 | 1.23 -0.72 -3.10 | -0.01 -0.04 0.64 | 0.00 0.00 | 2.28 2.27", "N7 | 2.50 0.00 -3.17 | -0.01 -0.01 0.16 | 0.00 0.00 | -2.29 -2.26", "N8 | 1.25 -2.17 -3.23 | -0.03 -0.04 0.25 | 0.00 0.00 | -2.29 -2.27"]}, "curves_in_HSE06": {"columns": "x | Q in u½Å | the cell's energy in eV above its own minimum, of v_B(-2) | of v_B(-3). Brackets mark a point that the curve leaves out, as one charge's electrons are changing their state there or before it, and a dash one that wasn't obtained.", "points": ["-0.89 | -4.26 | 2.616 | 3.360", "-0.68 | -3.22 | 1.420 | 2.156", "-0.46 | -2.19 | 0.622 | 1.331", "-0.24 | -1.14 | 0.158 | 0.805", "0.00 | 0.00 | 0.000 | 0.523", "0.12 | 0.60 | 0.039 | 0.461", "0.25 | 1.19 | 0.151 | 0.438", "0.38 | 1.79 | 0.323 | 0.432", "0.50 | 2.38 | 0.536 | 0.418", "0.62 | 2.98 | 0.761 | 0.367", "0.75 | 3.57 | 0.956 | 0.257", "0.88 | 4.17 | 1.091 | 0.101", "1.00 | 4.76 | (1.206) | 0.000", "1.17 | 5.56 | (1.803) | 0.512", "1.26 | 5.99 | – | 1.638", "1.30 | 6.20 | – | 2.661"]}, "host_crystal": {"primitive_cell_Å": ["2.5040 0.0000 0.0000", "-1.2520 2.1685 0.0000", "0.0000 0.0000 6.6610"], "supercell_matrix": [[-2, 3, -1], [-2, 3, 1], [5, 3, -1]], "nearest_image_Å": 12.8, "means_over_directions_in_r²SCAN": {"optical_permittivity": 3.82, "static_permittivity": 5.16, "mean_longitudinal_optical_phonon_meV": 189}, "masses_of_one_band_and_valley_in_HSE06": {"electron": {"density_of_states": 1.2, "harmonic_mean": 0.63}, "hole": {"density_of_states": 2.4, "harmonic_mean": 1.3}}}, "notes_on_the_results": {"notes_with_values_in_HSE06_unless_they_name_another_method": ["This v_B(-2) lies 0.43 eV above the lowest that was found at that charge, and so is metastable. The level between the two charges' lowest states is at 4.68 eV from the valence band's edge.", "In HSE06, DD-r²SCAN, HISS and r²SCAN the charge correction of v_B(-3) is large or fits poorly, so the level is less sure.", "In HSE06, DD-r²SCAN, HISS and r²SCAN the level stops moving along the line before it reaches the conduction band. An excited state, which an extended curve may follow, or other motions could still take it there, so this doesn't show that electrons are captured slowly.", "In HSE06 the carrier changes its orbital on the defect between the minima. The curves keep to one orbital, so barriers beyond that change are less sure.", "In HSE06, DD-r²SCAN, HISS and r²SCAN an atom moves by over 0.6 Å, so one straight vibration describes the change only roughly.", "In DD-r²SCAN and HISS the curves leave out one or more points at or between the minima, from where the energy or slope breaks from their trend, so barriers beyond that are less sure.", "In r²SCAN the level stops moving along the line before it reaches the valence band. An excited state, which an extended curve may follow, or other motions could still take it there, so this doesn't show that holes are captured slowly.", "In r²SCAN the carrier moves to other atoms on the way to the valence band, and the curves follow it. Its first orbital might still reach the band."]}, "run_times": ["HSE06 relaxation and search for lower electronic states in our DFT code, 4 runs (167 atoms): 14 to 29 s each on one H100.", "HSE06 in our DFT code: both charges' relaxations, the points of both curves, and the searches for lower electronic states (167 atoms): 123 s on one H100.", "HSE06 relaxation of the perfect supercell, and band edges in the primitive cell, in our DFT code (168 atoms): 11 s on one H200.", "HSE06 electron–phonon couplings with the band edges in our DFT code (167 atoms): 143 s on one H100.", "DD-r²SCAN in our DFT code: both charges' relaxations, the points of both curves, and the searches for lower electronic states (167 atoms): 160 s on one H100.", "DD-r²SCAN relaxation of the perfect supercell, and band edges in the primitive cell, in our DFT code (168 atoms): 18 s on one H200.", "HISS in our DFT code: both charges' relaxations, the points of both curves, and the searches for lower electronic states (167 atoms): 153 s on one H100.", "HISS relaxation of the perfect supercell, and band edges in the primitive cell, in our DFT code (168 atoms): 29 s on one H100.", "r²SCAN in our DFT code: both charges' relaxations, the points of both curves, and the searches for lower electronic states (167 atoms): 500 s on 32 vCPUs (AMD EPYC 9755).", "r²SCAN relaxation of the perfect supercell, and band edges in the primitive cell, in our DFT code (168 atoms): 11 s on 32 vCPUs (AMD EPYC)."]}